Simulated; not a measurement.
{"formula": "CsIn4Br5", "space_group": "I4/mmm", "property": "refractive index and optical absorption", "method": {"name": "r²SCAN+rVV10 by independent particles, moved to HSE06's gap, without excitons, local fields, phonons or spin–orbit coupling", "program": "dft", "known_error": "In our tests on 54 crystals with direct gaps over 1.2 eV, it missed the refractive index measured below the gap by 3% on average, while Abbe numbers were about a quarter too high, and absorption near the edge was often only half the measured."}, "notes": ["The onsets share the error of HSE06's gap. In our tests on 31 oxides and halides of Zn, Cd, Ga, In, Ge, Sn or Sb, HSE06's gap was nearly always narrower than the measured one, by 0.55 eV on average.", "Coordinates of k are in the reciprocal axes of the conventional cell.", "The remaining notes are on the crystal's structure and ground state.", "The gap of a halide in r²SCAN+rVV10 is typically 25 to 35% too narrow, by our tests."], "structure": {"cell": {"a": 4.75, "c": 33.463}, "sites": [["Cs", "2a", 0, 0, 0], ["In", "4e", 0, 0, 0.2016], ["In", "4e", 0, 0, 0.3975], ["Br", "2b", 0, 0, 0.5], ["Br", "4e", 0, 0, 0.1092], ["Br", "4e", 0, 0, 0.3056]], "relaxed_in": "r²SCAN+rVV10", "starting_structure": "a calculated one, made by putting other elements into a structure from the Materials Project or the Crystallography Open Database and relaxing it with the learned potential PET-OMat"}, "values": {"refractive_index_at_long_wavelengths": 2.22, "electronic_permittivity": 4.91, "refractive_index_at_589_nm": 2.47, "refractive_index_at_589_nm_by_polarisation": {"across c": 2.49, "along c": 2.43}, "birefringence_at_long_wavelengths": 0.002, "birefringence_at_589_nm": 0.061, "abbe_number": null, "onset_of_direct_absorption_at_1_per_μm_eV": 2.25, "onset_above_band_gap_eV": 0.02, "onset_of_direct_absorption_at_10_per_μm_eV": 3.09, "direct_absorption_at_589_nm_per_μm": 0, "efficiency_of_an_ideal_solar_cell_0.5_μm_thick_by_direct_absorption_percent": 17.0}, "ground_state": {"method": "r²SCAN+rVV10", "program": "dft", "energy_above_hull_meV_per_atom": 95, "magnetic_order": "none"}, "notes_on_the_results": {"notes": ["Every transition is moved up by 0.42 eV, which makes the least direct gap 2.25 eV, as in HSE06. The band gap in HSE06 is 2.23 eV, and without phonons nothing is absorbed between the two.", "The transition across r²SCAN+rVV10's least direct gap, at a point near k = (0.48, 0.01, 0.99), is weak: its Kane energy 2|p|²/m is 0.20 eV, as a mean over polarisations (0.00 across c and 0.61 along c). The first transition at that point whose mean Kane energy is 1 eV or more lies 0.09 eV higher.", "The polarisations' onsets lie close together: their spread, from where one reaches 1 per μm to where all do, is 0.01 eV.", "Up to 9 eV, the mean ε₂, smoothed by 0.1 eV, has a peak of 7.7 at 5.3 eV.", "The mean index rises by 0.2527 from 656 to 486 nm, for an Abbe number of 5.8, which doesn't count, since the crystal absorbs at or near those wavelengths.", "Sunlight (AM1.5G) offers 10.2 mA/cm² above the band gap of 2.23 eV, of which a film 500 nm thick on a mirror, with no reflection at its front, absorbs 9.6. With only the radiative loss of a perfect absorber with that gap, a film's efficiency would be 17.0%.", "The remaining notes are on the crystal's structure and ground state.", "Another structure of this formula, one from Alexandria in space group C2/m, lies 11 meV per atom below the crystal."]}, "run_times": {"this_property": ["HSE06 single point with band energies (10 atoms, 25 k-points, bands at 4 k-points): 13 s on 16 vCPUs (AMD EPYC).", "r²SCAN+rVV10 single point with independent-particle optics (10 atoms, 49 k-points, 112 bands, k·p interpolation between the k-points): 63 s on 4 vCPUs (Intel Xeon).", "r²SCAN+rVV10 single point with independent-particle optics (10 atoms, 49 k-points, 1 k-point for the optics, 22 empty bands): 35 s on 4 vCPUs (Intel Xeon).", "Together these used 10 vCPU-minutes."]}}